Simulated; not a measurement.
{"formula": "CaMo3O(PO4)3", "space_group": "P2_1/m", "property": "refractive index and optical absorption", "method": {"name": "r²SCAN+U by independent particles, moved to HSE06's gap, without excitons, local fields, phonons or spin–orbit coupling", "program": "dft", "known_error": "We have no test on magnets, and in our tests on 54 other crystals with direct gaps over 1.2 eV, it missed the refractive index measured below the gap by 3% on average."}, "notes": ["In a magnet one shift for all transitions is crude, and those within an ion's own shell, which colour many such crystals, are missing.", "The onsets share the error of HSE06's gap. In our one test on a magnet of a 4d or 5d metal HSE06's gap was about 2 eV wider than the measured one, and in 44 magnetic insulators of 3d metals it missed by 0.7 eV on average.", "The remaining notes are on the crystal's structure and ground state.", "The gap in r²SCAN+U may be too narrow, but a U on Mo or W can also open a gap in a crystal that is really a metal.", "r²SCAN+U can choose the wrong magnetic order, or give one to a crystal that really has none."], "caution": "Some of these results are doubtful; see the notes after them.", "structure": {"cell": {"a": 7.51, "b": 6.612, "c": 10.638, "beta": 99.42}, "sites": [["Ca", "2e", 0.3452, 0.25, 0.8073], ["Mo", "2a", 0, 0, 0], ["Mo", "2e", 0.3515, 0.25, 0.2108], ["Mo", "2e", 0.7617, 0.25, 0.4397], ["P", "2e", 0.2186, 0.25, 0.4989], ["P", "2e", 0.6748, 0.25, 0.1094], ["P", "2e", 0.7465, 0.25, 0.7636], ["O", "2e", 0.0295, 0.25, 0.4189], ["O", "2e", 0.1084, 0.25, 0.102], ["O", "2e", 0.3614, 0.25, 0.41], ["O", "2e", 0.4822, 0.25, 0.0343], ["O", "2e", 0.6425, 0.25, 0.2506], ["O", "2e", 0.8165, 0.25, 0.6387], ["O", "2e", 0.9173, 0.25, 0.8711], ["O", "4f", 0.2262, 0.5526, 0.9085], ["O", "4f", 0.2511, 0.0675, 0.591], ["O", "4f", 0.3745, 0.5697, 0.2158]], "relaxed_in": "r²SCAN+U (U = 2.7 eV on Mo)", "starting_structure": "a calculated one from the Alexandria database"}, "values": {"refractive_index_at_long_wavelengths": 1.82, "electronic_permittivity": 3.32, "refractive_index_at_589_nm": 1.86, "refractive_index_at_589_nm_by_polarisation": {"at 25° from c": 1.83, "along b": 1.86, "at 34° from a": 1.89}, "birefringence_at_long_wavelengths": 0.05, "birefringence_at_589_nm": 0.059, "abbe_number": null, "onset_of_direct_absorption_at_1_per_μm_eV": 3.78, "onset_above_band_gap_eV": 1.62, "onset_of_direct_absorption_at_10_per_μm_eV": 6.03, "direct_absorption_at_589_nm_per_μm": 0, "efficiency_of_an_ideal_solar_cell_0.5_μm_thick_by_direct_absorption_percent": 1.2}, "ground_state": {"method": "r²SCAN+U", "program": "dft", "energy_above_hull_meV_per_atom": 43, "magnetic_order": "ferrimagnetic", "kind_of_order_is_decided_in_this_method": false}, "notes_on_the_results": {"notes": ["Every transition is moved up by 0.22 eV, which makes the least direct gap 2.16 eV, as in HSE06. That is also its band gap.", "The transition across r²SCAN+U's least direct gap, at Γ, is forbidden or nearly so: its Kane energy 2|p|²/m is under 0.01 eV. No transition at that point up to 3.0 eV higher has a mean Kane energy of 1 eV.", "Direct absorption that is under 1 per μm, but can still matter in a thick piece, begins at the least direct gap of 2.16 eV.", "Some polarisation reaches 1 per μm at 3.75 eV, and at 4.02 eV all of them do, a spread of 0.27 eV. The first polarisation lies at 48° from c and the last along b, 90° apart.", "The mean index rises by 0.0256 from 656 to 486 nm, for an Abbe number of 33.5, which doesn't count, since the crystal absorbs at or near those wavelengths.", "Sunlight (AM1.5G) offers 11.3 mA/cm² above the band gap of 2.16 eV, of which a film 500 nm thick on a mirror, with no reflection at its front, absorbs 0.7. With only the radiative loss of a perfect absorber with that gap, a film's efficiency would be 1.2%.", "HSE06 can hold up moments and open a false gap in a compound of a 4d or 5d metal that is really a metal, as many ruthenates and molybdates are.", "The remaining notes are on the crystal's structure and ground state.", "The magnetic order is undecided, since the lowest states are too close to rank with confidence.", "The gap depends on the order: in r²SCAN+U and on the same k-points, another state, with opposed spins and no net moment, has a gap that is 0.23 eV wider.", "A U works against bonds between atoms of Mo or W, and favours moments in their place. In this crystal, atoms of Mo or W have moments, and their polyhedra share edges or faces. Not all such neighbours really bond. But if these do, their moments, their couplings and the gap may be false, and a form with shorter bonds may be more stable. An oxide may also seem much more stable than it is: of 36 with such moments, the U lowered the energy above the hull in 28, and by over 100 meV per atom in 11."]}, "run_times": {"this_property": ["HSE06 single point with band energies (40 atoms, 18 k-points, bands at 6 k-points, spin-polarised): 59 s on 32 vCPUs (AMD EPYC).", "PBEsol+U single point (40 atoms, 8 k-points, spin-polarised): 20 s on 4 vCPUs (AMD EPYC).", "HSE06 single point (40 atoms, 18 k-points, spin-polarised): 80 s on 16 vCPUs (AMD EPYC).", "r²SCAN+U single point with independent-particle optics (40 atoms, 72 k-points, 36-point k-mesh for the optics, 302 bands, k·p interpolation between the k-points, spin-polarised): 1.8 min on 16 vCPUs (AMD EPYC).", "r²SCAN+U single point with independent-particle optics (40 atoms, 72 k-points, 1 k-point for the optics, 96 empty bands, spin-polarised): 93 s on 16 vCPUs (AMD EPYC).", "Together these used 1.8 vCPU-hours."]}}